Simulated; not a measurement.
{"formula": "SnGe2Se3", "space_group": "P3m1", "property": "Mössbauer parameters", "of": {"nucleus": "119Sn"}, "method": {"name": "r²SCAN+rVV10", "program": "dft", "known_error": "In our tests its isomer shifts missed 27 measured ones by 0.12 mm/s on average, and its splittings were typically a quarter off, and too large for tin(II)."}, "notes": ["The parameters are for atoms at rest. Velocities are for the γ ray of 23.87 keV. The splitting has the sign of eQVzz, for the excited level's tabulated quadrupole moment Q of −132 mb (Stone, IAEA, INDC(NDS)-0833, 2021).", "The isomer shift is against CaSnO₃ or SnO₂, from the density at the nucleus by a straight line that is fitted to the measured shifts of 27 sites. How well it ranks similar crystals hasn't been tested.", "Spin–orbit coupling is left out, which can move the gradients at and beside Sn. In our tests it moved some heavy elements' by next to nothing, and Bi's in Bi₂Se₃ by over half."], "caution": "The crystal's structure or ground state is in some doubt; see the notes after the results.", "structure": {"cell": {"a": 4.005, "c": 10.487}, "sites": [["Sn", "1a", 0, 0, 0], ["Ge", "1b", "1/3", "2/3", 0.3425], ["Ge", "1c", "2/3", "1/3", 0.659], ["Se", "1a", 0, 0, 0.5326], ["Se", "1b", "1/3", "2/3", 0.8497], ["Se", "1c", "2/3", "1/3", 0.2155]], "relaxed_in": "r²SCAN+rVV10", "starting_structure": "a calculated one from the Open Quantum Materials Database"}, "values": {"sites": {"Sn": {"isomer_shift_mm_per_s": 3.52, "quadrupole_splitting_mm_per_s": 0.36, "Vzz_1e21_V_per_m2": -4.34, "asymmetry": 0, "Vzz_axis": "along c"}}}, "ground_state": {"method": "r²SCAN+rVV10", "program": "dft", "energy_above_hull_meV_per_atom": 63, "magnetic_order": "none"}, "notes_on_the_results": {"notes": ["By Löwdin's projections, Sn's valence shell holds 1.85 s and 1.83 p electrons, of which the p orbital along the axis of Vzz holds 0.66 electrons, and the two across it 0.58 each on average. These counts move charge from anions to cations, so they compare only between sites with like neighbours, and to about 0.03 electron. In our tests an imbalance of under 0.2 electron followed the gradient poorly. In a few test crystals an s electron was worth about +3.6 mm/s of shift, and a p electron −0.4.", "The remaining notes are on the crystal's structure and ground state.", "In r²SCAN+rVV10, a gap as narrow as this crystal's is often half the real one, or less."]}, "run_times": {"this_property": ["r²SCAN+rVV10 single point with electric field gradients (6 atoms, 243 k-points): 14 s on 4 vCPUs (AMD EPYC).", "r²SCAN+rVV10 single point (6 atoms, 243 k-points): 26 s on 4 vCPUs (AMD EPYC).", "Together these used 2.7 vCPU-minutes."]}}